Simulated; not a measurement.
{"formula": "WAl4", "space_group": "Cm", "property": "relaxed structure and ground state", "method": {"name": "MS2", "program": "VASP 6.6.1", "in_general": "The crystal is relaxed with density functional theory in VASP, a plane-wave PAW code, using MS2, a meta-GGA functional, with spin. DFT starts from a learned potential's guess (PET-MAD or PET-OMat) where that lies near the starting structure, and from the starting structure too where the guess goes far. A few collinear magnetic orders are tried wherever a moment survives, and the relaxation keeps the starting symmetry unless such an order lowers it. All this is at 0 K, for perfectly ordered crystals, without zero-point energy, spin–orbit coupling, a Hubbard U or long-range dispersion forces. VASP gives the energies, forces and stresses, and our own optimiser moves the atoms and the cell, with the stress corrected for the finite cutoff. In our tests, runs on one structure settled in states up to 0.17 eV per atom apart, and volumes were up to 8% too small."}, "values": {"volume_Å3_per_atom": 15.8, "density_g_per_cm3": 6.13, "formation_energy_eV_per_atom": -0.14, "band_gap_eV": 0.0, "magnetic_order": "none"}, "structure": {"cell": {"a": 5.234, "b": 17.684, "c": 5.203, "beta": 100.09}, "sites": [["W", "2a", 0, 0, 0], ["W", "4b", 0.1627, 0.3634, 0.6632], ["Al", "2a", 0.4865, 0, 0.8398], ["Al", "2a", 0.8464, 0, 0.4811], ["Al", "4b", 0.1777, 0.1185, 0.7781], ["Al", "4b", 0.303, 0.2345, 0.4103], ["Al", "4b", 0.3101, 0.3766, 0.1866], ["Al", "4b", 0.3326, 0.0769, 0.3056], ["Al", "4b", 0.4708, 0.2502, 0.9225]], "relaxed_in": "MS2", "starting_structure": "a calculated one from the Materials Project", "before_relaxation": {"space_group": "Cm", "cell": {"a": 5.238, "b": 17.684, "c": 5.199, "beta": 99.7}, "sites": [["W", "2a", 0, 0, 0], ["W", "4b", 0.1607, 0.3634, 0.6632], ["Al", "2a", 0.486, 0, 0.8409], ["Al", "2a", 0.8436, 0, 0.4792], ["Al", "4b", 0.1753, 0.1183, 0.7773], ["Al", "4b", 0.2987, 0.2342, 0.4128], ["Al", "4b", 0.3148, 0.3754, 0.1868], ["Al", "4b", 0.3345, 0.077, 0.3039], ["Al", "4b", 0.4672, 0.2497, 0.9216]]}}, "notes_on_the_results": {"notes": ["Relaxed WAl₄: space group Cm, 15 atoms in the primitive cell, 15.80 Å³ per atom, 6.13 g/cm³", "Neighbours: W1 has 10 Al at 2.54 to 2.81 Å and 2 W at 3.31 Å. W2 has 11 Al at 2.54 to 2.82 Å and 1 W at 3.31 Å. Al1 and Al2 have 9 Al at 2.63 to 3.16 Å and 4 W at 2.67 to 2.82 Å. Al3 has 8 Al at 2.63 to 3.11 Å and 3 W (1 at 2.64, 1 at 2.68 and 1 at 2.73 Å). Al4 has 9 Al at 2.67 to 3.29 Å and 2 W at 2.72 and 2.79 Å. Al5 has 3 W (1 at 2.65, 1 at 2.71 and 1 at 2.73 Å) and 10 Al at 2.65 to 3.33 Å. Al6 has 2 W at 2.54 Å and 10 Al at 2.72 to 3.16 Å [distorted icosahedron]. Al7 has 9 Al at 2.62 to 3.04 Å and 2 W at 2.71 and 2.77 Å.", "Formation energy: −0.140 eV per atom, from bcc W (space group Im-3m) and fcc Al (space group Fm-3m).", "Magnetism: no moments survive from a start with parallel spins.", "Band gap (MS2): none, so it is a metal. The density of states at the Fermi level, averaged over about 0.1 eV, is 0.35 per eV per atom."]}, "run_times": {"this_calculation": ["VASP, MS2 single point (15 atoms, 20 k-points, spin-polarised, light settings): 4.7 min on 4 vCPUs (AMD EPYC).", "VASP, MS2 single point (15 atoms, 224 k-points): 2.0 min on 16 vCPUs (Intel Xeon).", "The learned potential PET-OMat, finite-difference Hessian to precondition DFT's relaxation (15 atoms): 15 s on 4 vCPUs (AMD EPYC).", "VASP, MS2 relaxation (15 atoms, 108 k-points, 6 steps): 6.5 min on 16 vCPUs (Intel Xeon).", "VASP, MS2 single point with band energies (15 atoms, 224 k-points, bands at 172 k-points): 6.0 min on 16 vCPUs (Intel Xeon).", "Together these used 4.2 vCPU-hours."]}}